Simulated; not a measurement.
{"formula": "KCaAs", "space_group": "P4/nmm", "property": "lattice thermal conductivity", "of": {"temperature_K": 300}, "method": {"name": "harmonic phonons by finite displacements in r²SCAN+rVV10", "program": "Our DFT code for the forces and phonopy 4.13 for the interpolation, with our own scripts for the force constants and sums", "known_error": "In our tests of r²SCAN, 11 of 136 crystals with a measured structure had an imaginary mode, and in 7 crystals whose lowest mode was at 20i to 73i cm⁻¹, VASP's lay within 9 cm⁻¹ of it."}, "notes": ["The remaining notes are on the crystal's structure and ground state.", "The gap in r²SCAN+rVV10 is typically 20 to 30% too narrow, by our tests."], "caution": "Some of these results are doubtful; see the notes after them.", "structure": {"origin_choice": 2, "cell": {"a": 5.075, "c": 7.631}, "sites": [["K", "2c", 0.25, 0.25, 0.3754], ["Ca", "2a", 0.75, 0.25, 0], ["As", "2c", 0.25, 0.25, 0.806]], "relaxed_in": "r²SCAN+rVV10", "starting_structure": "a calculated one, made by putting other elements into a structure from the Materials Project or the Crystallography Open Database and relaxing it with the learned potential PET-OMat"}, "values": {"conductivity_W_per_m_K": null}, "ground_state": {"method": "r²SCAN+rVV10", "program": "our DFT code", "energy_above_hull_meV_per_atom": 0, "magnetic_order": "none"}, "notes_on_the_results": {"notes": ["No conductivity was calculated, since the Boltzmann equation needs every phonon to be real.", "There are imaginary modes at 1 of the 8 wavevectors that were calculated. The lowest calculated mode is 13i cm⁻¹ at M. It has 81% of its kinetic energy on K and 11% on Ca, and moves the atoms mostly perpendicular to c. K moves furthest. So the crystal would probably distort at 0 K, unless zero-point motion prevents it. Heat can make such a structure stable, which harmonic phonons can't show."]}, "run_times": {"this_property": ["Our DFT code, r²SCAN+rVV10 single point, 7 runs (6 atoms, 128 k-points): 14 to 32 s each on 4 vCPUs (Intel Xeon), summing to 3.4 min.", "Our DFT code, r²SCAN+rVV10 single point, 19 runs: from 7 s (12 atoms, 64 k-points) to 39 s (24 atoms, 32 k-points) on 16 vCPUs, summing to 6.1 min.", "Our DFT code, r²SCAN DFPT permittivity and Born charges with their ground state (6 atoms, 72 k-points, further k-points of its own for the field's response): 37 s on 4 vCPUs (Intel Xeon).", "phonopy, phonon spectrum and thermal properties from given force constants (6 atoms): 2 s on 4 vCPUs (AMD EPYC).", "phonopy, phonon density of states from given force constants (6 atoms): 2 s on 4 vCPUs (AMD EPYC).", "Together these used 1.9 vCPU-hours."]}}